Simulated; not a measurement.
{"formula": "Pd(IO3)2", "space_group": "Pbca", "property": "point defect", "of": {"defect": "interstitial O"}, "method": {"name": "r²SCAN+rVV10 supercell at one k-point, searched from several starting structures in PBEsol, relaxed in VASP, given its energies by single points in our DFT code, corrected for its size, and set against HSE06's band edges", "program": "VASP 6.6.1 for the supercells' structures, with our DFT code for their energies, our DFT code for the band edges and the permittivity, our DFT code for the search for higher spins, and pydefect 0.10.1 for the correction", "known_error": "This sort of defect wasn't checked systematically, but donors' levels deeper than 0.1 eV were 0.4 eV from measured ones on average, and anion vacancies' 0.6 eV; formation energies were 0.5 eV off for Schottky and Frenkel pairs, nearly all in halides, and a like calculation of neutral oxygen vacancies was 0.8 eV off. All those tests but the oxygen vacancies' had VASP's energies for the supercells, and not our DFT code's. For those energies the cells weren't relaxed again in our DFT code, which would usually change the energies only slightly. A capture's relaxation and emission peak are more sensitive to that."}, "notes": ["Charges from +2 to −2 were calculated, in a supercell of 144 atoms whose images lie 11.9 Å apart. There, at one mean-value k-point, away from Γ, VASP relaxed 16 defect structures with PBEsol, and then, with r²SCAN+rVV10, the best at each charge that the defect held. A relaxation stops, often at its first step in the second functional, once it is predicted to gain under 4 meV more in the first or 8 meV in the second, and that gain is counted. One that runs out of steps may have up to 50 meV left. The size correction (after Kumagai and Oba) uses a static permittivity of 8.5 to 9.7 by axis.", "By these energies the crystal can't form from I₂ and O₂ at 1000 K and 1 bar (−1.06 eV for I and −1.10 eV for O), so, of the growths that its competing phases allow, the one that needs the least of those gases is taken, whether or not it is the best. These energies put the crystal 7 meV per atom above its competing phases of other formulas, which is within the functional's error, so it is taken as level with them, which narrows the chemical potentials' range or fixes them. From its element at 0 K, whatever else that would form, it costs 0.32 eV less.", "The remaining notes are on the crystal's structure and ground state.", "In our tests on compounds of Rh, Ir, Pd, Pt or Au with oxygen or a halogen, the gap in r²SCAN+rVV10 was typically 30 to 50% narrower than HSE06's, which may itself be too wide."], "caution": "Some of these results are doubtful; see the notes after them.", "values": {"host_band_gap_eV": 2.85, "stable_charges": null, "transition_levels": [{"charges": "+2/+1", "above_valence_band_eV": null, "below_conduction_band_eV": null}, {"charges": "+1/0", "above_valence_band_eV": null, "below_conduction_band_eV": null}, {"charges": "0/-1", "above_valence_band_eV": 1.71, "below_conduction_band_eV": 1.15}, {"charges": "-1/-2", "above_valence_band_eV": 1.98, "below_conduction_band_eV": 0.88}], "formation_energy_with_fermi_level_at_valence_band_top_eV": {"+2": null, "+1": null, "0": 1.72, "-1": 3.43, "-2": 5.41}, "formation_energy_with_fermi_level_in_mid_gap_eV": 1.72, "growth_for_these_energies": {"chemical_potentials_from_elements_at_0_K_eV": {"O": -0.32}, "in_equilibrium_with": ["the phases into which the crystal would decompose, in its place", "solid I₂O₅ from the Materials Project", "solid PdO from the Materials Project", "solid Pd₂O₃ from OQMD"]}, "unpaired_electrons": {"+2": null, "+1": 1, "0": 0, "-1": 1, "-2": 0}, "capture_of_a_carrier": {"charge_before": -1, "captures": "hole", "zero_phonon_line_eV": 1.71, "relaxation_energy_eV": null, "mean_phonon_energy_meV": null, "huang_rhys_factor": null, "classical_barrier_to_nonradiative_capture_eV": null, "emission_peak_if_radiative_eV": null, "emission_width_at_300_K_eV": null}}, "structure": {"cell": {"a": 5.858, "b": 5.947, "c": 14.876}, "sites": [["Pd", "4a", 0, 0, 0], ["I", "8c", 0.0355, 0.076, 0.3482], ["O", "8c", 0.1178, 0.6764, 0.6054], ["O", "8c", 0.1849, -0.0138, 0.4495], ["O", "8c", 0.2429, 0.7216, 0.2853]], "relaxed_in": "r²SCAN+rVV10", "starting_structure": "a measured one from the Crystallography Open Database"}, "ground_state": {"method": "r²SCAN+rVV10", "program": "our DFT code", "energy_above_hull_meV_per_atom": 7, "magnetic_order": "none"}, "notes_on_the_results": {"notes": ["Aligned by the mean electrostatic potential, HSE06's valence-band top lies 0.93 eV below r²SCAN+rVV10's, and its conduction-band bottom 0.60 eV above r²SCAN+rVV10's, whose gap is 1.33 eV with the supercell's settings. These values leave out spin–orbit coupling, which narrows the ground state's gap by 0.04 eV. Unless it is said below, a deep level stays put while those edges move, so its depth changes by that edge's shift.", "The formation energies and levels are from single points in our DFT code with r²SCAN+rVV10, at the same k-point, on the structures that VASP relaxed: the perfect cell's and the defect's at charges of +2, +1, 0, −1 and −2. The elements' energies are our DFT code's too, as the chemical potentials are. The structures, the spins, the orbitals that decide which states count and the relaxation that follows a capture are VASP's. So are r²SCAN's own gap and band edges above.", "At a charge of −2, it has 2 I at 1.90 to 2.09 Å, and 2 O atoms have moved 0.8 to 1.0 Å away from it. At a charge of −1, with one unpaired electron and 77% of the atoms' spin on one Pd and one O, it has 1 I at 1.89 Å and 1 Pd at 2.16 Å. At a charge of 0, it has 1 O at 1.41 Å, and one O atom has moved 0.8 Å away from it. At a charge of +1, with one unpaired electron and 74% of the atoms' spin on one Pd and one O, it has 1 O at 1.40 Å. At a charge of +2, it has 1 O at 1.38 Å.", "Where a closed shell's last filled and first empty orbitals lay close in energy and were at least partly localised, our DFT code relaxed it in r²SCAN+rVV10 both without spin and as a triplet. For the charge of +2, where they lay 0.03 eV apart, the triplet puts a hole into the valence band, and so isn't counted as a state of the defect; its total energy is 0.11 eV lower than the closed shell's. With the true, wider gap the defect might hold such a triplet, so the spin at +2 is unsure in r²SCAN+rVV10. No state with opposed spins and no net moment was sought.", "At a charge of −1 the defect can capture a hole from the valence-band top, which frees 1.71 eV. The energy that the atoms then give to phonons is uncertain, since before they move the captured carrier may lie partly in a band, so it isn't given, and nor is what follows from it. Any error in HSE06's gap passes into these energies.", "This method gives each carrier all of its band edge's move from r²SCAN to HSE06, or none of it, though a carrier may really take a part. Carriers that several atoms near the defect share are given none, which may leave the calculated state too low at a charge of +2 and +1. So the energy at a charge of +2 or +1 turns on that, and isn't settled. That leaves the list of stable charges and the levels (+2/+1) and (+1/0) unsettled.", "These numbers aren't settled, and are only for information. The charges that came out stable are +2, +1, 0, −1 and −2. With the Fermi level at the valence-band top, the formation energy came out at 0.44 eV at a charge of +2 and 0.89 eV at +1. Counted from the valence-band top, the runs put the level (+2/+1) at 0.45 eV and the level (+1/0) at 0.84 eV.", "With the Fermi level less than 0.15 eV below the conduction-band bottom its energy is below zero, so it would form until it had pushed the Fermi level back.", "Each charge's spin was chosen at a k-point that splits degenerate levels, and in PBEsol unless another came close there or a triplet was run as above, so a higher one may be the true one. Only its likeliest places were calculated, so a lower one may have been missed. Only the nearest neighbours are listed, so longer bonds may be left out. In such a compound of Pd, HSE06's gap may be too wide as well as too narrow, and the levels' depths err with it. The edges' error also passes into the formation energies of charged states, and of those with a shallow or localised carrier."]}, "run_times": {"this_property": ["Our DFT code, r²SCAN single point (36 atoms, 18 k-points): 19 s on 4 vCPUs (AMD EPYC).", "Our DFT code, r²SCAN single point (36 atoms, 80 k-points): 33 s on 16 vCPUs (Intel Xeon).", "Our DFT code, r²SCAN single point with band energies, 3 runs (36 atoms, 18 k-points): from 10 s (bands at 10 k-points) to 27 s (bands at 50 k-points) on 16 vCPUs, summing to 51 s.", "Our DFT code, HSE06 single point with band energies (36 atoms, 36 k-points, bands at 4 k-points): 7.5 min on 32 vCPUs (Intel Xeon).", "Our DFT code, r²SCAN single point with band energies (36 atoms, 36 k-points, bands at 4 k-points): 29 s on 16 vCPUs (Intel Xeon).", "Our DFT code, r²SCAN DFPT Γ-point phonons, permittivity and Born charges with their ground state (36 atoms, 32 k-points, further k-points of its own for the field's response): 3.0 min on 16 vCPUs (AMD EPYC).", "pydefect, finite-size charge corrections, 17 runs: 2 to 4 s each on 4 vCPUs (AMD EPYC), summing to 49 s.", "Our DFT code, r²SCAN+rVV10 relaxation of a supercell's atoms, to compare its spins (145 atoms, 1 k-point, 4 steps): 20 min on 4 vCPUs (Intel Xeon).", "Our DFT code, r²SCAN+rVV10 relaxation of a supercell's atoms, to compare its spins (145 atoms, 1 k-point, spin-polarised, 4 steps): 6.1 min on 16 vCPUs (Intel Xeon).", "Our DFT code, r²SCAN+rVV10 single point, 6 runs (1 k-point): from 1.8 min (145 atoms) to 4.0 min (145 atoms, spin-polarised, charged cell) on 4 vCPUs (Intel Xeon), summing to 15 min.", "Our DFT code, r²SCAN+rVV10 single point with band energies (36 atoms, 36 k-points, bands at 4 k-points): 50 s on 4 vCPUs (Intel Xeon).", "Its runs, timed or not, include those on the perfect crystal, and any on an element, but not those behind its hull of competing phases."]}}